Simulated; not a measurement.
{"formula": "ZnGa4Al2", "space_group": "P2_1/m", "property": "Bader charges", "method": {"name": "r²SCAN, with Bader's analysis of the density", "program": "our DFT code", "known_error": "In our tests on over 100 crystals, our DFT code's and VASP's mean charges of an element differed by 0.01 e in the median, and by about 0.3 e at most, in perchlorates, where our DFT code's match a calculation with all the electrons."}, "notes": ["Sites are numbered by element in the order of the structure's list, and are given only where an element's atoms differ by 0.05 e or more.", "A Bader charge is not an oxidation state: in a salt it's usually smaller, and in an alloy it also counts how the atoms share the space.", "Our own script averages the atoms' charges, and gives any maximum of the density on a bond between two like atoms of a non-metal or metalloid to those atoms.", "Electrons between the atoms, as in an electride, count as an atom's unless the density has a maximum there."], "caution": "The crystal's structure or ground state is in some doubt; see the notes after the results.", "structure": {"cell": {"a": 6.456, "b": 5.085, "c": 7.706, "beta": 103.6}, "sites": [["Zn", "2e", 0.1673, 0.25, 0.1941], ["Ga", "2e", 0.1062, 0.25, 0.8578], ["Ga", "2e", 0.1261, 0.25, 0.5083], ["Ga", "4f", 0.4441, -0.0028, 0.7449], ["Al", "2e", 0.7466, 0.25, 0.5946], ["Al", "2e", 0.7474, 0.25, 0.0041]], "relaxed_in": "r²SCAN", "starting_structure": "a calculated one from the Alexandria database"}, "values": {"mean_charges_e": {"Zn": -0.09, "Ga": -0.38, "Al": 0.82}, "charges_of_unlike_sites_e": {"Ga1": -0.42, "Ga2": -0.28, "Ga3": -0.42, "Al1": 0.86, "Al2": 0.78}, "mean_basin_volumes_Å3": {"Zn": 16.5, "Ga": 19.6, "Al": 14.0}}, "ground_state": {"method": "r²SCAN", "program": "our DFT code", "energy_above_hull_meV_per_atom": 121, "magnetic_order": "none"}, "notes_on_the_results": {"notes": ["The remaining notes are on the crystal's structure and ground state.", "The crystal's relaxation moved far from the starting structure."]}, "run_times": {"this_property": ["Our DFT code, r²SCAN single point with Bader charges (14 atoms, 360 k-points): 17 s on 16 vCPUs (AMD EPYC)."]}}